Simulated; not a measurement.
{"formula": "Ni6AsTe2", "space_group": "I4mm", "property": "optical response and colour of a metal", "method": {"name": "r²SCAN", "program": "dft", "known_error": "In our tests on 21 metals, its reflectance near 633 nm missed the measured one by 4 percentage points in the median, but by 19 to 28 in copper, TiN and AuAl₂, and in an earlier test by 38 in VN."}, "notes": ["The spectrum is that of independent particles, without local fields or spin–orbit coupling. The free electrons' damping isn't calculated, but taken as 0.1 eV. The transitions between bands are smeared by 0.1 eV, and their lifetimes, which would smooth peaks and dips, are left out.", "A reflectance is a flat surface's at normal incidence, and the colour is that of its mirror reflection in daylight. They and ε are means over polarisations. The film is free-standing and has that mean ε, and the sunlight is AM1.5G. The sphere is far smaller than the wavelength, and a value for a range is a mean over photon energy.", "The lowest plasmon is taken as the first energy at which ε₁ rises through zero with an ε₂ under 2, or under 5 if that zero is sharp. The strongest peak of energy loss can lie far higher. Over 8 eV ε₁ often grazes zero, so the plasmon can be many eV wide, and another zero could have counted. Its energy hasn't been tested against measurement."], "values": {"unscreened_plasma_energy_of_free_electrons_eV": 4.02, "least_unscreened_plasma_energy_over_polarisations_eV": 1.94, "polarisation_of_plasmon_and_onset": "across c", "lowest_plasmon_eV": 18.67, "interband_onset_eV": null, "reflectance_percent": {"450 nm": 41, "550 nm": 50, "633 nm": 54, "650 nm": 55}, "permittivity_at_633_nm": {"ε1": -4.1, "ε2": 13}, "interband_ε2": {"0.5 eV": 76, "0.75 eV": 63, "1 eV": 32, "1.25 eV": 30, "1.5 eV": 21, "2 eV": 13, "3 eV": 9.5, "5 eV": 7.2}, "plasmonic_quality_−ε1/ε2_at_633_nm": 0.3, "colour_CIELAB": {"L*": 76, "a*": 2, "b*": 10, "C*": 10}, "sunlight_absorbed_by_an_opaque_piece_percent": 41, "daylight_through_a_10_nm_film_percent": 36, "width_of_hyperbolic_range_eV": 0.0, "absorption_of_a_small_sphere_in_water_um2_per_um3": {"400 to 700 nm": 22, "700 to 1350 nm": 5.5}, "mean_interband_ε2_from_800_to_2500_nm": 42}, "structure": {"cell": {"a": 3.782, "c": 18.285}, "sites": [["Ni", "2a", 0, 0, 0], ["Ni", "2a", 0, 0, 0.3118], ["Ni", "4b", 0, 0.5, 0.0857], ["Ni", "4b", 0, 0.5, 0.4135], ["As", "2a", 0, 0, 0.4991], ["Te", "2a", 0, 0, 0.1739], ["Te", "2a", 0, 0, 0.8186]], "relaxed_in": "r²SCAN", "starting_structure": "a calculated one, made by putting other elements into a structure from the Materials Project or the Crystallography Open Database and relaxing it with the learned potential PET-OMat"}, "ground_state": {"method": "r²SCAN", "program": "dft", "energy_above_hull_meV_per_atom": 53, "magnetic_order": "none"}, "notes_on_the_results": {"notes": ["The free electrons' plasma energy is 4.02 eV (4.7 across c and 1.9 along c). The plasmon is given for light polarised across c, where the crystal conducts best. That polarisation's ε₁ first rises through zero at 2.81 eV, but with an ε₂ of 9.9 that is too damped to count as a plasmon. The lowest zero that is sharp, or has little loss, is the plasmon at 18.67 eV.", "For light polarised across c, the ε₂ of the transitions between bands is already over 1 at 0.3 eV, the lowest energy that is looked at, so no onset is given. A clear window, in which it stays under 1 just above the plasmon, is looked for only where the plasmon lies under 5 eV.", "The absorption of a small sphere of it in water has no strong, clear peak between 0.5 and 5 eV, but rises to 50 μm² per μm³ by 5 eV. The sphere's plasmon needs ε₁ near −3.5 and a small ε₂.", "From 5.39 eV to 5.91 eV, ε₁ is negative for one polarisation and positive for another, and that is the widest of several such stretches. But to count as hyperbolic it has to be larger in size than ε₂ in both, and no such range is 0.05 eV wide. Within that stretch it comes nearest at 5.64 eV, where ε is 1.6 + 5.9i across c and −1.4 + 7.5i along c."]}, "run_times": {"this_property": ["r²SCAN single point with independent-particle optics (9 atoms, 512 k-points, 152 bands, k·p interpolation between the k-points): 2.1 min on 4 vCPUs (AMD EPYC)."]}}